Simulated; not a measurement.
{"material": "amorphous SiO₂/largely crystalline HfO₂ with an oxide layer of 50% Be and 50% Ti", "family": "dipole layers between amorphous silica and largely crystalline hafnia", "design": {"dopant": "Ti", "codopant": "Be", "share": 50}, "added_cations_1e14_per_cm2": {"Be": 3.63, "Ti": 3.63}, "method": "Learned potentials made this structure. NEP89 quenched the two films, and PET-MAD relaxed them, and then, with every mass set to 25 u, melted the middle of the stack at 5000 K, held it at 3200 K for 4.5 ps, cooled it to 1400 K in 9 ps and then to 100 K, and relaxed it. r²SCAN at 500 eV (PAW, Γ point, dipole correction) then relaxed it for up to 12 steps, towards 0.12 eV/Å. Atoms tagged 0 stayed where the potentials put them, and those tagged 2 moved as one body. The undoped stacks' and crystalline oxides' values were calculated beforehand in the DFT code, with the same PAW files. A threshold shift is the vacuum step of a blank, which is the same stack with a layer of HfO₂, less this stack's.", "check_against_measurements": "This method missed its check: for six elements, differences between mean shifts were 0.32 V off, where 0.25 was allowed and predicting no change gives 0.44. That supports a large change's direction, and not its size. The other quantities are unchecked. No measured shift was compared for Be. Measured with Ti alone, in other stacks: about +0.25 V for 1 nm of its oxide (Maeng et al., Applied Physics Letters 96, 082905, 2010).", "limits": "There is no silicon channel, gate metal or fixed charge, and the layer was put at the interface by hand. The potentials have no explicit long-range electrostatics. PET-MAD's energies favour large dipoles more than r²SCAN's do, so it probably exaggerates differences between layers. The slab's free faces can set its gap. The melt's height is fixed by an assumed volume for each oxide, which the added thickness mostly repeats.", "note": "This is one small glass. Its step scatters from glass to glass by 0.6 to 1.2 V, depending on the layer, so only the mean of many is a prediction. A state's shares are as the DFT code divides it among the atoms, and another division would give other shares.", "zero_of_the_shifts": "The blank only adds HfO₂ to HfO₂, which should shift nothing, yet its vacuum step lies 0.26 ± 0.05 V from that of the stack with no layer, for an unknown cause. So the zero of these shifts is unsure by about that much, and those from the blank were mostly more negative than the measured ones.", "threshold_shift_of_all_cells_V": {"mean": 0.081, "standard_error": 0.068, "cells": 128, "mean_from_the_stack_with_no_layer": 0.345}, "r2SCAN": {"vacuum_step_hafnia_less_silica_eV": -2.644, "slab_gap_eV": 3.491, "highest_filled_state_shares": {"O": 0.96, "Si": 0.04, "Hf": 0.0, "Ti": 0.0, "Be": 0.0}, "lowest_empty_state_shares": {"O": 0.23, "Si": 0.0, "Hf": 0.05, "Ti": 0.7, "Be": 0.02}, "threshold_shift_V": 0.786, "largest_force_left_eV_per_angstrom": 0.564, "dopants": {"Be": {"effective_coordination_number": 3.18, "oxygen_bond_angstrom": 1.586, "share_of_its_oxygens_on_Si": 0.33, "share_of_its_oxygens_on_Hf": 0.58}, "Ti": {"effective_coordination_number": 3.94, "oxygen_bond_angstrom": 1.867, "share_of_its_oxygens_on_Si": 0.08, "share_of_its_oxygens_on_Hf": 0.58}}, "Si_O_Si_bridges": 45, "oxygens_on_one_Si": 6, "O_O_bonds": 0}, "structure_from_the_learned_potentials": {"cell_angstrom": [10.5, 10.5, 28.0], "elements": "O O Si O Si O O O O O Si Si O O O O O O O Si O O Si O O O O O Si O O O O Si O Si O Si O O Si O O O Si O O O Si O Si Si Si Si Si O O O O O O O O O Si Si Si Si O Si O Si Hf O O O Hf Hf O O O O O O Hf Hf O O O O O O O O O O O O O O O Hf Hf O O Hf Hf O O Hf Hf O O O Hf O O Hf Hf Hf O Hf O O O O O Hf O O Hf Hf O Hf O O O O Hf Hf O O Hf Hf O O O Ti Be O O O Be O Be O O Ti O O Ti O Ti Be", "tags": "00010011011110000011101100110101000001010110010010111111110011111000000011221221212122212111122122222211211112222122112211212112221121111212111211111111111111111111", "positions_angstrom": [[3.497, 2.172, 6.119], [4.709, 10.22, 8.446], [0.591, 2.062, 8.481], [7.346, 2.48, 9.265], [2.102, 1.363, 6.129], [1.678, 7.81, 5.021], [0.844, 2.231, 10.057], [3.176, 3.389, 11.002], [9.574, 1.588, 8.137], [9.052, 0.541, 10.235], [6.961, 4.023, 9.621], [9.587, 5.119, 11.182], [5.729, 4.072, 10.659], [1.025, 2.388, 5.464], [9.637, 4.157, 6.212], [4.038, 8.484, 5.673], [7.383, 0.137, 8.088], [5.687, 0.768, 6.279], [4.297, 5.24, 12.606], [4.258, 4.583, 11.151], [10.367, 5.989, 10.024], [10.448, 8.305, 8.754], [4.488, 1.025, 9.416], [8.281, 4.554, 10.37], [1.365, 6.654, 7.402], [8.922, 6.267, 7.832], [8.228, 7.544, 9.99], [2.345, 7.87, 9.668], [2.509, 8.99, 5.779], [8.069, 10.231, 19.263], [2.26, 10.498, 5.254], [2.99, 0.996, 9.939], [4.19, 7.248, 8.05], [8.236, 1.189, 8.956], [9.948, 6.637, 5.486], [6.011, 10.142, 7.42], [7.526, 5.428, 5.792], [3.823, 7.222, 9.668], [5.747, 3.474, 6.194], [4.602, 8.001, 10.915], [4.978, 2.168, 6.733], [9.01, 6.262, 12.222], [9.134, 0.757, 12.939], [4.911, 2.234, 8.376], [9.001, 5.64, 6.341], [6.83, 7.614, 12.234], [5.216, 6.1, 6.154], [1.629, 1.094, 7.678], [2.231, 2.085, 10.886], [0.963, 3.523, 7.841], [5.33, 8.165, 12.356], [9.5, 7.026, 9.116], [6.048, 0.504, 12.11], [8.171, 1.753, 13.844], [8.315, 7.577, 11.616], [3.814, 5.676, 10.036], [7.996, 1.221, 15.376], [1.981, 1.467, 12.333], [6.573, 4.87, 8.247], [2.074, 9.091, 7.332], [7.2, 10.106, 11.47], [5.299, 1.113, 10.83], [3.243, 8.318, 16.643], [8.854, 3.178, 13.853], [8.786, 10.344, 11.656], [6.244, 4.941, 6.64], [4.938, 7.596, 6.682], [1.471, 7.997, 8.327], [6.199, 8.6, 6.954], [1.042, 6.544, 5.803], [1.518, 5.007, 5.519], [0.704, 3.779, 6.238], [9.792, 9.003, 18.819], [6.59, 2.101, 17.931], [6.258, 6.446, 21.164], [9.758, 3.923, 20.974], [4.795, 0.95, 17.449], [8.008, 5.33, 21.456], [8.004, 9.209, 22.91], [9.054, 8.067, 17.101], [6.258, 3.921, 20.972], [6.449, 10.04, 17.277], [2.758, 6.445, 21.165], [1.792, 3.246, 16.999], [4.507, 5.331, 21.456], [1.006, 0.083, 21.442], [8.011, 6.77, 22.976], [7.797, 7.508, 19.06], [9.757, 1.202, 21.156], [2.609, 5.71, 17.713], [1.108, 7.856, 18.606], [4.851, 0.289, 15.605], [1.072, 2.643, 19.258], [4.505, 9.21, 22.914], [4.508, 6.77, 22.979], [3.8, 5.543, 15.308], [6.255, 9.174, 20.96], [4.506, 3.956, 22.925], [9.758, 6.448, 21.154], [4.506, 1.515, 22.97], [9.758, 9.176, 20.958], [6.258, 7.92, 22.546], [7.868, 6.301, 17.419], [4.628, 10.334, 19.227], [2.758, 9.171, 20.96], [6.02, 3.855, 18.822], [9.877, 3.919, 18.867], [0.919, 5.238, 19.356], [0.44, 8.577, 15.102], [1.006, 5.331, 21.455], [9.758, 7.918, 22.541], [1.008, 3.957, 22.927], [1.007, 1.514, 22.972], [10.496, 4.116, 11.98], [2.758, 7.92, 22.547], [2.757, 1.197, 21.154], [9.626, 5.22, 17.328], [5.775, 9.104, 15.227], [9.758, 2.664, 22.554], [6.257, 2.663, 22.552], [4.484, 7.775, 18.849], [2.836, 9.07, 18.737], [8.006, 3.956, 22.928], [4.218, 2.726, 18.307], [2.756, 3.921, 20.971], [6.099, 5.192, 17.322], [2.696, 10.04, 14.139], [4.506, 0.081, 21.44], [1.003, 6.769, 22.976], [6.257, 1.198, 21.158], [8.109, 0.891, 17.272], [2.665, 3.926, 18.809], [8.007, 1.514, 22.974], [4.321, 6.526, 17.02], [0.991, 10.312, 19.303], [1.176, 0.804, 15.665], [4.457, 5.008, 19.388], [1.006, 9.209, 22.912], [0.916, 1.312, 17.673], [8.007, 0.084, 21.441], [7.682, 9.049, 14.762], [9.916, 10.388, 17.364], [6.265, 8.801, 18.889], [2.757, 2.663, 22.55], [6.663, 1.59, 13.131], [3.371, 2.642, 14.837], [9.48, 2.34, 17.749], [2.161, 4.152, 15.374], [9.995, 5.502, 15.821], [4.837, 7.553, 13.826], [5.272, 9.756, 12.913], [9.304, 8.838, 11.983], [4.314, 6.0, 13.893], [8.738, 6.35, 15.354], [10.268, 3.488, 13.333], [2.766, 0.224, 17.512], [0.894, 5.404, 15.33], [1.962, 9.537, 15.565], [6.111, 7.617, 16.668], [7.947, 4.739, 19.196], [9.198, 8.134, 15.267], [1.035, 3.116, 14.232], [2.174, 1.562, 14.147], [1.406, 6.373, 18.4]]}, "structure_after_r2SCAN": {"cell_angstrom": [10.5, 10.5, 28.0], "elements": "O O Si O Si O O O O O Si Si O O O O O O O Si O O Si O O O O O Si O O O O Si O Si O Si O O Si O O O Si O O O Si O Si Si Si Si Si O O O O O O O O O Si Si Si Si O Si O Si Hf O O O Hf Hf O O O O O O Hf Hf O O O O O O O O O O O O O O O Hf Hf O O Hf Hf O O Hf Hf O O O Hf O O Hf Hf Hf O Hf O O O O O Hf O O Hf Hf O Hf O O O O Hf Hf O O Hf Hf O O O Ti Be O O O Be O Be O O Ti O O Ti O Ti Be", "tags": "00010011011110000011101100110101000001010110010010111111110011111000000011221221212122212111122122222211211112222122112211212112221121111212111211111111111111111111", "positions_angstrom": [[3.497, 2.172, 6.119], [4.709, 10.22, 8.446], [0.591, 2.062, 8.481], [7.386, 2.502, 9.298], [2.102, 1.363, 6.129], [1.678, 7.81, 5.021], [0.782, 2.144, 10.084], [3.071, 3.258, 10.872], [9.574, 1.588, 8.137], [8.955, 0.544, 10.274], [6.888, 4.016, 9.611], [9.409, 5.199, 11.206], [5.612, 3.974, 10.582], [1.025, 2.388, 5.464], [9.637, 4.157, 6.212], [4.038, 8.484, 5.673], [7.383, 0.137, 8.088], [5.687, 0.768, 6.279], [4.134, 5.043, 12.498], [4.133, 4.452, 11.027], [10.267, 5.998, 10.066], [10.448, 8.305, 8.754], [4.388, 1.017, 9.359], [8.066, 4.727, 10.428], [1.365, 6.654, 7.402], [8.922, 6.267, 7.832], [8.204, 7.642, 9.989], [2.315, 7.821, 9.676], [2.509, 8.99, 5.779], [6.929, 9.786, 18.878], [2.26, 10.498, 5.254], [2.895, 0.855, 9.899], [4.19, 7.248, 8.05], [8.236, 1.189, 8.956], [9.948, 6.637, 5.486], [6.011, 10.142, 7.42], [7.526, 5.428, 5.792], [3.76, 7.111, 9.599], [5.747, 3.474, 6.194], [4.653, 7.865, 10.744], [4.978, 2.168, 6.733], [8.938, 6.398, 12.247], [8.769, 0.991, 12.932], [4.911, 2.234, 8.376], [9.001, 5.64, 6.341], [6.739, 7.64, 12.288], [5.216, 6.1, 6.154], [1.629, 1.094, 7.678], [2.173, 1.931, 10.889], [0.963, 3.523, 7.841], [5.181, 8.046, 12.231], [9.466, 7.055, 9.116], [5.764, 0.464, 12.074], [7.692, 1.864, 13.817], [8.223, 7.69, 11.61], [3.672, 5.564, 9.939], [7.394, 1.227, 15.255], [2.079, 1.363, 12.392], [6.573, 4.87, 8.247], [2.074, 9.091, 7.332], [7.007, 10.146, 11.503], [5.144, 1.127, 10.78], [2.119, 7.948, 16.385], [8.341, 3.337, 13.969], [8.573, 10.461, 11.702], [6.244, 4.941, 6.64], [4.938, 7.596, 6.682], [1.471, 7.997, 8.327], [6.199, 8.6, 6.954], [1.042, 6.544, 5.803], [1.518, 5.007, 5.519], [0.704, 3.779, 6.238], [8.696, 8.516, 18.458], [5.426, 1.766, 17.472], [5.101, 6.034, 20.781], [8.601, 3.511, 20.591], [3.594, 0.696, 17.013], [6.851, 4.918, 21.073], [6.846, 8.798, 22.526], [8.28, 7.306, 16.855], [5.101, 3.509, 20.589], [5.222, 9.736, 16.948], [1.6, 6.033, 20.782], [0.361, 2.912, 16.773], [3.35, 4.919, 21.073], [-0.151, -0.329, 21.058], [6.854, 6.359, 22.593], [6.665, 7.13, 18.646], [8.6, 0.79, 20.773], [1.448, 5.199, 17.152], [0.069, 7.418, 18.289], [3.819, 0.02, 15.151], [-0.02, 2.176, 18.981], [3.348, 8.799, 22.53], [3.35, 6.358, 22.596], [2.858, 5.436, 14.907], [5.098, 8.762, 20.577], [3.348, 3.545, 22.542], [8.6, 6.036, 20.771], [3.348, 1.103, 22.587], [8.601, 8.765, 20.575], [5.101, 7.508, 22.163], [6.757, 5.818, 17.038], [3.48, 9.977, 18.848], [1.6, 8.759, 20.576], [4.869, 3.459, 18.46], [8.748, 3.469, 18.454], [-0.232, 4.848, 18.925], [-0.551, 8.073, 14.793], [-0.151, 4.919, 21.072], [8.601, 7.506, 22.158], [-0.149, 3.545, 22.544], [-0.15, 1.102, 22.589], [10.148, 4.094, 12.024], [1.6, 7.508, 22.164], [1.599, 0.786, 20.771], [8.237, 4.404, 16.73], [4.902, 8.874, 15.004], [8.6, 2.252, 22.171], [5.1, 2.252, 22.169], [3.355, 7.38, 18.55], [1.742, 8.694, 18.384], [6.849, 3.545, 22.545], [3.061, 2.302, 18.177], [1.598, 3.509, 20.588], [4.946, 4.795, 16.965], [1.743, 9.629, 13.913], [3.348, -0.33, 21.057], [-0.155, 6.358, 22.593], [5.1, 0.786, 20.775], [6.975, 0.432, 16.973], [1.486, 3.481, 18.485], [6.85, 1.103, 22.591], [3.261, 6.155, 16.746], [-0.158, 9.88, 18.934], [0.18, 0.448, 15.341], [3.284, 4.672, 18.978], [-0.151, 8.798, 22.529], [-0.267, 0.859, 17.354], [6.85, -0.328, 21.058], [6.879, 8.932, 14.94], [8.783, 9.857, 16.955], [5.13, 8.408, 18.511], [1.6, 2.252, 22.167], [6.234, 1.645, 13.065], [2.536, 2.216, 15.432], [8.295, 1.697, 17.797], [1.118, 3.9, 15.296], [8.524, 4.613, 15.129], [4.399, 7.384, 13.541], [4.982, 9.642, 12.778], [9.119, 8.983, 12.073], [3.73, 5.85, 13.656], [7.486, 5.938, 14.963], [9.841, 3.602, 13.409], [1.63, -0.172, 17.149], [-0.388, 4.789, 14.883], [0.878, 9.139, 15.28], [5.031, 7.285, 16.412], [6.824, 4.372, 18.844], [8.228, 7.646, 15.042], [0.55, 2.696, 13.996], [1.682, 1.182, 14.174], [0.314, 5.954, 17.963]]}, "run_times": ["melt and quench of 2 cells with the learned potential PET-MAD, 64 runs (164 atoms): 2,217 to 6,527 s each on 4 vCPUs (AMD EPYC, Intel Xeon).", "r²SCAN relaxation, 128 runs (164 atoms): 104 to 839 s each on 16 vCPUs (AMD EPYC, Intel Xeon).", "HSE06 single point, 4 runs (164 atoms): 380 to 562 s each on 16 vCPUs (AMD EPYC)."]}